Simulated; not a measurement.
{"formula": "Mg13Al14", "space_group": "Im-3m", "property": "surface energy and work function", "of": {"face": "(2 1 1)", "termination": "Al, with Mg2Al2 at 0.21 Å beneath it as cut"}, "method": {"name": "r²SCAN on a slab", "program": "dft", "known_error": "In our r²SCAN tests, work functions were 0.2 eV too low on average and up to 0.7 (37 faces of 16 crystals), and five elements' mean surface energies within 21% of measurement; compounds' are untested."}, "notes": ["The surface stress is rough: in our test on one face of a metal, it went from 0.8 to 1.9 N/m with the mesh and the thickness.", "The slab is bare and stoichiometric. A learned potential (PET-OMat) chose its cut and starting positions, from which r²SCAN relaxed it, with its middle held. A reconstruction may have been missed, and no other thickness was tried.", "The remaining notes are on the crystal's structure and ground state.", "A real form can lie above another if it is made at high pressure or temperature. DFT can also misrank two forms, as r²SCAN puts rutile above anatase, and hcp Co above bcc."], "caution": "Some of these results are doubtful; see the notes after them.", "values": {"surface_energy_J_per_m2": 0.71, "work_function_eV": 3.78, "tensile_surface_stress_averaged_over_directions_N_per_m": 0.8, "outer_atoms_move_out_from_slab_middle_A": {"Al": -0.81}}, "structure": {"cell": {"a": 10.09}, "sites": [["Mg", "2a", 0, 0, 0], ["Mg", "24h", 0, 0.3425, 0.3425], ["Al", "12e", 0.3037, 0, 0], ["Al", "16f", 0.1709, 0.1709, 0.1709]], "relaxed_in": "r²SCAN", "starting_structure": "a calculated one from the Materials Project", "slab": {"atoms": 81, "thickness_A": 12.4, "surface_cell": {"a": 8.74, "b": 14.27, "gamma": 90.0}}}, "ground_state": {"method": "r²SCAN", "program": "dft", "energy_above_hull_meV_per_atom": 101, "magnetic_order": "none"}, "notes_on_the_results": {"notes": ["Relaxing forms new Al–Al bonds of 2.89 Å in place of severed ones.", "It moves Mg atoms by up to 1.2 Å, so the values are of a face that has rearranged, and may no longer end as it was cut.", "Relaxed in a learned potential, the crystal itself gains a little by distorting, which may have lowered this surface energy by up to 0.06 J/m².", "The cut breaks 22.5 Mg–Al (2.99 to 3.33 Å), 9.6 Al–Al (2.77 to 2.78 Å) and 9.6 Mg–Mg (2.92 to 3.18 Å) bonds per nm², for the two new faces together.", "Another cut of this face gives 0.73 J/m².", "The remaining notes are on the crystal's structure and ground state.", "Another structure of this formula, one built by analogy with a form of Ca₁₃Al₁₄, in space group C2/m, lies 46 meV per atom below the crystal."]}, "run_times": {"this_property": ["The learned potential PET-OMat, first guess at the structure, which DFT may not use (27 atoms): 13 s on 4 vCPUs (AMD EPYC).", "The learned potential PET-OMat, screening and relaxations of candidate slabs, 5 runs: from 1.9 min (at most 112 atoms, 1 face) to 5.8 min (at most 112 atoms, 6 faces) on 16 vCPUs, summing to 15 min.", "r²SCAN relaxation in a fixed cell, 6 runs (cell with vacuum): from 42 s (81 atoms, 16 k-points, 4 steps) to 2.9 min (108 atoms, 16 k-points, 6 steps) on 16 vCPUs (AMD EPYC), summing to 9.6 min.", "r²SCAN single point, 9 runs: from 32 s (27 atoms, 468 k-points) to 3.5 min (108 atoms, 36 k-points, cell with vacuum) on 16 vCPUs (AMD EPYC), summing to 13 min.", "Together these used 10 vCPU-hours.", "These runs were for 6 cuts of its faces together."]}}